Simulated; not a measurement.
{"formula": "IrBr3", "space_group": "C2/m", "property": "one free layer's structure and bands, and the energy to peel it off the crystal", "method": {"name": "r²SCAN+rVV10, with HSE06 for the gap that is marked so", "program": "dft", "known_error": "In our tests its exfoliation energies lay within the wide scatter of measurements for three crystals and 35% under the one measurement for a fourth, the gaps of 11 monolayers were on average a fifth narrower than tunnelling spectra give on a substrate (which itself narrows them), and the ionisation energies of three dichalcogenides were within 0.15 eV of the usual values on a substrate, so that with the narrow gaps their affinities came out 0.4 to 0.6 eV too large, while wide-gap BN's ionisation energy was 1.5 eV too small. Those tests were all without HSE06."}, "notes": ["The layer's other figures leave out spin–orbit coupling.", "The shortest contact between the crystal's layers is Br–Br.", "The layer was relaxed with about 14 Å of vacuum between its images, keeping its symmetry, and wasn't tested for distortions or unstable vibrations. Its cell is converged to about 0.3% by its stress, with any steps made between relaxations in fixed cells.", "The space group and the ground state are the bulk crystal's, as are the sizes of the errors in the later notes, though their warnings about the method hold for the layer too.", "The remaining notes are on the crystal's structure and ground state.", "In our tests on compounds of Rh, Ir, Pd, Pt or Au with oxygen or a halogen, the gap in r²SCAN+rVV10 was typically 30 to 50% narrower than HSE06's, which may itself be too wide."], "caution": "Some of these results are doubtful; see the notes after them.", "values": {"exfoliation_energy_meV_per_Å2": 15.1, "exfoliation_energy_meV_per_atom": 66, "layer_band_gap_eV": 2.14, "layer_gap_is_direct": null, "layer_least_direct_gap_eV": 2.19, "layer_least_direct_gap_at": "M", "layer_band_gap_hse06_eV": 3.15, "layer_band_gap_with_spin_orbit_eV": 2.0, "layer_ionisation_energy_eV": 6.06, "layer_electron_affinity_eV": 3.92, "layer_magnetic_order": "none", "layer_thickness_between_outermost_nuclei_Å": 2.79, "layer_strain_when_freed_percent": 0.0, "layer_spacing_in_the_crystal_Å": 5.99, "shortest_contact_between_layers_Å": 3.76}, "structure": {"free_layer": {"layer_group_in_its_standard_setting": "p-31m", "cell": {"a": 6.351, "b": 6.351, "gamma": 120.0}, "columns": ["element", "x", "y", "height_Å"], "atoms": [["Ir", 0.3333, 0.6667, 0.0], ["Ir", 0.6667, 0.3333, 0.0], ["Br", 0.0, 0.3504, -1.395], ["Br", 0.3504, 0.0, -1.395], ["Br", 0.6496, 0.6495, -1.395], ["Br", 0.0, 0.6495, 1.395], ["Br", 0.3504, 0.3504, 1.395], ["Br", 0.6496, 0.0, 1.395]], "relaxed_in": "r²SCAN+rVV10"}, "bulk_crystal": {"cell": {"a": 6.35, "b": 11.003, "c": 6.318, "beta": 108.43}, "sites": [["Ir", "4g", 0, 0.1666, 0], ["Br", "4i", 0.2229, 0, 0.2334], ["Br", "8j", 0.2473, 0.3252, 0.2315]], "relaxed_in": "r²SCAN+rVV10", "starting_structure": "a calculated one from the Materials Project"}}, "ground_state": {"method": "r²SCAN+rVV10", "program": "dft", "energy_above_hull_meV_per_atom": 0, "magnetic_order": "none"}, "notes_on_the_results": {"notes": ["The layer's gap comes out indirect, with its valence top at M and its conduction bottom at a point 0.6 of the way from Γ to K, but by under 0.1 eV, too little for the method to settle.", "In HSE06, by the DFT code, at the same positions and without spin–orbit coupling, the layer's gap is 3.15 eV, direct or nearly so. The crystal's gap in HSE06 is 2.76 eV.", "In the DFT code's r²SCAN+rVV10, the layer's gap is 2.00 eV with spin–orbit coupling and 2.14 eV without."]}, "run_times": {"this_property": ["r²SCAN+rVV10 single point, 10 runs (8 atoms): from 8 s to 11 s (both of those: 80 k-points) on 4 vCPUs (AMD EPYC), summing to 88 s.", "r²SCAN+rVV10 relaxation in a fixed cell, 2 runs (8 atoms, 16 k-points, cell with vacuum): 9 s (3 steps) and 11 s (4 steps) on 4 vCPUs (AMD EPYC).", "r²SCAN+rVV10 single point with band energies, 6 runs (8 atoms, 16 k-points, cell with vacuum): from 12 s (bands at 11 k-points) to 15 s (bands at 21 k-points) on 4 vCPUs (AMD EPYC), summing to 80 s.", "HSE06 single point with band energies (8 atoms, 32 k-points, bands at 1 k-point, cell with vacuum): 20 s on 32 vCPUs (AMD EPYC).", "HSE06 single point with band energies (8 atoms, 45 k-points, bands at 8 k-points): 15 s on 16 vCPUs (AMD EPYC).", "r²SCAN+rVV10+SOC single point with band energies, 2 runs (8 atoms, 12 k-points, cell with vacuum): 11 s (bands at 10 k-points) and 14 s (with a search for the band edges over many further k-points) on 16 vCPUs (AMD EPYC).", "Together these used 34 vCPU-minutes."]}}